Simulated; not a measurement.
{"formula": "PdZn", "space_group": "P4/mmm", "property": "Seebeck coefficient against doping and temperature", "of": {"carriers": "holes"}, "method": {"name": "Boltzmann equation at a constant relaxation time, on HSE06's bands with spin–orbit coupling, as our own script fitted them to its levels and r²SCAN's", "program": "The DFT code and BoltzTraP2 26.3.1", "known_error": "In our tests on five undoped semimetals at 300 K, it had the wrong sign in two, and missed the measured coefficients by 8 to 79 μV/K, while it gave another, Fe₂VAl, a false gap of about 1 eV. In later tests with the DFT code on ScAs and WSi₂, whose bands overlap by over 1 eV, it had the right signs, and missed their small coefficients by up to 7 μV/K. Our only test on a doped crystal whose bands overlap by over 0.1 eV in r²SCAN was Cu₃SbSe₄, which is really a semiconductor, and there it missed measured coefficients by up to 370 μV/K."}, "notes": ["Each mass is that of one parabolic band with as many holes and the same conductivity or Seebeck coefficient. Those are of the holes alone, and count the undoped crystal's own among them. The Seebeck mass is null where no such band was found.", "The values without an axis are for grains of all orientations side by side.", "While one sign of carrier conducts, the coefficient depends on how the relaxation time changes with energy, and not on its length. The second set of values has scattering in proportion to the density of states, which in doped crystals missed measurements by more, nearly always falling short, and sometimes had the wrong sign. Among undoped semimetals it had the measured sign in CoSi, NbP, NbAs, TaAs and ScAs, but on r²SCAN's bands not in Fe₂VAl.", "Doping only moves the Fermi level in the static crystal's bands, which is crude at 10²¹ per cm³. Phonon drag and polarons are left out, and whether the crystal can be so doped or so heated isn't calculated."], "caution": "Some of these results are doubtful; see the notes after them.", "structure": {"cell": {"a": 2.885, "c": 3.346}, "sites": [["Pd", "1a", 0, 0, 0], ["Zn", "1d", 0.5, 0.5, 0.5]], "relaxed_in": "r²SCAN", "starting_structure": "a measured one from the Crystallography Open Database"}, "values": {"seebeck_coefficient_microvolt_per_K": null}, "ground_state": {"method": "r²SCAN", "program": "dft", "energy_above_hull_meV_per_atom": 0, "magnetic_order": "none"}, "notes_on_the_results": {"notes": ["The fit to HSE06's levels misses by more than our check allows. The interpolation misses further points by about 46 meV, which is more than our check allows. So the figures are only a guide, and aren't counted as this crystal's values.", "The bands are r²SCAN's, corrected by a fit to HSE06's own levels at 111 k-points. Near the edges the fit misses a point that is left out of it by about 36 meV, on average.", "The bands have an overlap of 6.04 eV, against an overlap of 5.17 eV in r²SCAN with spin–orbit coupling. A narrow gap or an overlap can change much with the method, and these results with it.", "Within 0.3 eV of their top, the valence bands have maxima at a point near k = (0.5, 0.5, 0.38) (2 valleys) and at a point near k = (0.5, 0.42, 0.5) (4 valleys, 0.14 eV lower). Here k is in the reciprocal axes of the conventional cell. Valleys with a barrier of under 15 meV between them count as one.", "BoltzTraP2 interpolated the bands from 650 k-points that symmetry leaves distinct, and misses further points in and around the overlap by about 46 meV.", "If the real crystal has a gap, even HSE06 may leave it too narrow or closed, since the structure was relaxed without one, which can move the bonds that set it.", "The undoped crystal's own electrons and holes change the coefficient by 10 μV/K or more up to 10²⁰ per cm³ at 300 K, up to 10²¹ at 600 K and up to 10²¹ at 900 K, and the second set's often at heavier doping and lower temperature too. Those values, of which some even have their sign reversed, hang on the overlap, and on giving electrons and holes the same relaxation time.", "The undoped values hang on the overlap, and the coefficient above all on the assumption that electrons and holes have the same relaxation time.", "No doping that was calculated gives the coefficient the carriers' own sign, so they have no power factor.", "The remaining notes are on the crystal's structure and ground state.", "Learned potentials relaxed some other structures of this formula and put them higher, and DFT didn't calculate them, so one may still be lower."]}, "run_times": {"this_property": ["r²SCAN+SOC single point with band energies, 6 runs (2 atoms, 1,728 k-points): from 12 s (bands at 32 k-points) to 20 s (bands at 264 k-points) on 4 vCPUs (AMD EPYC), summing to 91 s.", "Gaussian-process model of a hybrid's correction to the bands, 5 runs: 1 to 2 s each on 4 vCPUs (AMD EPYC), summing to 9 s.", "HSE06+SOC single point with band energies, 4 runs (2 atoms, 216 k-points, light settings): from 79 s (bands at 11 k-points) to 3.0 min (bands at 28 k-points) on 16 vCPUs (AMD EPYC), summing to 8.3 min.", "BoltzTraP2, band interpolation and Boltzmann transport (2 atoms, 7 bands, 650 irreducible k-points): 23 s on 4 vCPUs (AMD EPYC).", "BoltzTraP2, band interpolation and search for valleys (2 atoms, 7 bands, 650 irreducible k-points): 11 s on 4 vCPUs (AMD EPYC).", "Together these used 2.4 vCPU-hours."]}}